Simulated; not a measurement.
{"formula": "MnV2O4", "space_group": "Fd-3m", "property": "relaxed structure and ground state", "method": {"name": "PBEsol", "program": "dft", "in_general": "The crystal is relaxed with density functional theory in a plane-wave PAW code, using PBEsol, a GGA functional, with spin. DFT starts from a learned potential's guess (PET-MAD or PET-OMat) where that lies near the starting structure, and from the starting structure too where the guess goes far. A few collinear magnetic orders are tried wherever a moment survives, and the relaxation keeps the starting symmetry unless such an order lowers it. All this is at 0 K, for perfectly ordered crystals, without zero-point energy, spin–orbit coupling, a Hubbard U or long-range dispersion forces.", "caveats": ["The ground state's runs didn't search the filling of the open d or f shell, so a state of lower energy, perhaps with a gap, may have been missed."]}, "values": {"volume_Å3_per_atom": 10.35, "density_g_per_cm3": 5.06, "formation_energy_eV_per_atom": -2.049, "band_gap_eV": 0.0, "magnetic_order": "antiferromagnetic", "net_spin_moment_μB_per_formula_unit": 0.0, "largest_atomic_spin_moment_μB": 3.56}, "structure": {"origin_choice": 2, "cell": {"a": 8.337}, "sites": [["Mn", "8a", 0.125, 0.125, 0.125], ["V", "16d", 0.5, 0.5, 0.5], ["O", "32e", 0.2603, 0.2603, 0.2603]], "relaxed_in": "PBEsol", "starting_structure": "a measured one from the Crystallography Open Database", "before_relaxation": {"space_group": "Fd-3m", "origin_choice": 2, "cell": {"a": 8.52}, "sites": [["Mn", "8a", 0.125, 0.125, 0.125], ["V", "16d", 0.5, 0.5, 0.5], ["O", "32e", 0.2633, 0.2633, 0.2633]]}}, "measured": ["Measured at an unlisted temperature: a = 8.520 Å (Comptes Rendus Hebdomadaires des Seances de l'Academie des Sciences 255, 2244, 1962; COD 9014940). The relaxed volume is 6.3% smaller. In the measured cell, the relaxed fractional coordinates put every atom within 0.05 Å of its measured place."], "notes_on_the_results": {"notes": ["Relaxed MnV₂O₄: space group Fd-3m, 14 atoms in the primitive cell, 10.35 Å³ per atom, 5.06 g/cm³", "Neighbours: Mn has 4 O at 1.95 Å [MnO₄ tetrahedron]. V has 6 O at 2.00 Å [VO₆ octahedron, angles 85 to 95°]. O has 1 Mn at 1.95 Å and 3 V at 2.00 Å. The shortest V–V distance is 2.95 Å, Mn–V 3.46 Å and Mn–Mn 3.61 Å.", "Formation energy: −2.049 eV per atom, from α-Mn (space group I-43m, taken as ferrimagnetic, unlike the real metal), bcc V (space group Im-3m) and O₂ molecules.", "Magnetism: undecided, since the lowest states are too close to rank with confidence. One has a net moment of 4.7 μB per formula unit, and the results here are for another, which is antiferromagnetic, with no net moment. Spins are opposed in 2/3 of the V–V pairs at 2.95 Å and in half of the Mn–V pairs at 3.46 Å. The spins form (100) layers 1.0 Å apart, two up and two down. The moments within atomic spheres, whose radii are about 0.4 of each atom's shortest bond and so grow with it, are Mn ±3.56, V ±1.23, O ±0.03 μB.", "This is the lowest state found from 12 collinear starts. On the structure relaxed from parallel spins, rougher runs with fewer k-points give the states these energies in meV per Mn or V atom, by the share of pairs that are opposed: Mn opposed to V (none of V–V at 2.97 Å, all of Mn–V at 3.48 Å and none of Mn–Mn at 3.64 Å), −124; half of V–V at 2.97 Å, 3/4 of Mn–V at 3.48 Å and none of Mn–Mn at 3.64 Å, −118; 2/3 of V–V at 2.97 Å, half of Mn–V at 3.48 Å and none of Mn–Mn at 3.64 Å, −105; this order (2/3 of V–V at 2.97 Å, half of Mn–V at 3.48 Å and all of Mn–Mn at 3.64 Å), −100; parallel, 0. With each relaxed and with the full k-points, this state lies 135 meV per Mn or V atom below parallel spins. The order that is lowest in the list ends 5.7 meV per Mn or V atom above this one. Some spins of a parallel start on this state's own structure turned over or shrank. The list leaves out further states, from −92 up.", "This order strains the crystal by up to 0.6% and shifts atoms by up to 0.09 Å, which is averaged out in the structure above. Before that averaging, V has 6 O (2 at 1.97, 3 at 2.01 and 1 at 2.03 Å).", "Band gap (PBEsol): none, so it is a metal. The density of states at the Fermi level, averaged over about 0.1 eV, is 0.70 per eV per atom."]}, "run_times": {"this_calculation": ["PBEsol single point, 16 runs (spin-polarised): from 4 s (14 atoms, 4×4×4 k-mesh) to 19 s (14 atoms, 9×9×9 k-mesh) on 4 vCPUs, summing to 2.6 min.", "PBEsol single point, 3 runs (spin-polarised): from 9 s (28 atoms, 64 k-points, light settings) to 17 s (14 atoms, 676 k-points) on 16 vCPUs, summing to 37 s.", "PBEsol relaxation (14 atoms, 6×6×6 k-mesh, spin-polarised, 6 steps): 11 s on 4 vCPUs (AMD EPYC).", "PBEsol relaxation, 3 runs (14 atoms, 7×7×7 k-mesh, spin-polarised): from 11 s (5 steps) to 29 s (10 steps) on 16 vCPUs, summing to 52 s.", "PBEsol single point (14 atoms, 5×5×5 k-mesh, spin-polarised, light settings): 27 s on 4 vCPUs (Intel Xeon).", "PBEsol single point, 2 runs (14 atoms, spin-polarised): 17 s (5×5×5 k-mesh, light settings) and 4.0 min (600 k-points) on 16 vCPUs.", "PBEsol single point with band energies (14 atoms, 600 k-points, bands at 244 k-points, spin-polarised): 25 s on 16 vCPUs (AMD EPYC).", "Together these used 1.9 vCPU-hours."]}}